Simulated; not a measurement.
{"formula": "Mg(OH)2", "space_group": "P-3m1", "property": "the optical frequencies, with the atoms that move in each", "method": {"name": "lattice dynamics at Γ, starting from the crystal as relaxed in MS2", "program": "VASP 6.6.1", "run_in": "MS2", "as_run": ["VASP calculated the vibrations at Γ from displacements in MS2, for the relaxed crystal."], "in_general": "The harmonic frequencies at the zone centre of the primitive cell are calculated in the ground state's own method and magnetic order, for a metal or an insulator. They leave out the longitudinal shift, anharmonicity and the rest of the zone, so they can't show that a crystal is stable. Against 15 or more crystals' measurements, r²SCAN's and HSE06's highest frequency was typically 2 or 3% off, more if soft. Our DFT code gives the force constants, or VASP the forces on displaced atoms, from which our own scripts take them. The scripts impose the crystal's symmetry and the acoustic sum rule, and find the modes."}, "notes": ["VASP calculated the vibrations at Γ from displacements in MS2, for the relaxed crystal."], "values": {"lowest_optical_vibration_at_Γ_in_cm⁻¹": 285, "highest_vibration_at_Γ_without_the_longitudinal_shift_in_cm⁻¹": 3774}, "structure": {"cell": {"a": 3.143, "c": 4.678}, "sites": [["Mg", "1a", 0, 0, 0], ["O", "2d", "1/3", "2/3", 0.2204], ["H", "2d", "1/3", "2/3", 0.4259]], "relaxed_in": "MS2", "starting_structure": "a measured one from the Crystallography Open Database"}, "notes_on_the_results": {"notes": ["Optical vibrations at Γ in cm⁻¹, each with the element that has the largest share of its kinetic energy: 285 (×2, 99% O), 377 (×2, 58% Mg), 432 (×2, 91% H), 458 (94% O), 490 (58% Mg), 832 (×2, 99% H), 3738 (94% H), 3774 (94% H). In a polar crystal these are the transverse frequencies.", "Each element's frequency in cm⁻¹, if one of its atoms moved in every primitive cell, all in step, with the other atoms held, as a root mean square over sites and directions: Mg 320, O 609 and H 2173. That leaves out the forces between an atom and its own copies, the nearest 3.1 Å away, so an atom that moved alone could be far faster. The root mean square of all the frequencies at Γ, with the three acoustic ones as zero, is 1435 cm⁻¹."]}, "run_times": {"this_calculation": ["VASP, MS2 forces in one displaced cell for Γ phonons, 6 runs (5 atoms, 245 k-points): 14 to 19 s each on 16 vCPUs, summing to 1.7 min."]}}